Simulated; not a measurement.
{"formula": "Ti3Mn2Ga", "space_group": "P4/mmm", "property": "orbital make-up of the electronic states", "method": {"name": "r²SCAN, with Löwdin's projections of the states", "program": "our DFT code", "known_error": "In our tests on 61 crystals, our DFT code and VASP agreed within 0.05 eV on a centre and 1 point on a share nine times in ten, but another choice of orbitals often changes a share by 10 to 60% of itself, and typically moves a centre by 0.1 eV, or by 0.3 for an early metal's d and 0.7 for a metal's p."}, "notes": ["Our DFT code projects the states on free atoms' orbitals, made orthogonal by Löwdin's method, and our own script averages over energy, so counts and shares are approximate.", "A shell's centre is the mean energy of the middle 80% of its filled states, over all its element's atoms, and its marks are the means around their 10% and 90% points. Its count includes its share of the bonds, so a formally empty shell has one too.", "Energies are from the Fermi level, and states are counted down to −12 eV, or −17 for Ti 3d, Ga 4s and Ga 4p. A shell may have gaps between its marks, so its centre is a mean and needn't be a level. Weight in a distant band can pull a mark far out, and the centre too.", "Densities of states are of both spins, and are converged to about 5%, except beside narrow peaks and in dips. Those at the Fermi level are averaged over about 0.1 eV, so beside a steep edge they take in its tail.", "The rest of the states lies in shells that aren't named, such as most elements' outer s, or in no orbital, as between the atoms. Most metals' empty p shells aren't projected on, so their neighbours' counts and shares take in part of that weight."], "structure": {"cell": {"a": 3.042, "c": 9.015}, "sites": [["Ti", "1a", 0, 0, 0], ["Ti", "2g", 0, 0, 0.3131], ["Mn", "2h", 0.5, 0.5, 0.1698], ["Ga", "1d", 0.5, 0.5, 0.5]], "relaxed_in": "r²SCAN", "starting_structure": "a calculated one from the Open Quantum Materials Database"}, "values": {"filled_shells": {"Ti 3d": {"electrons_per_atom": 2.9, "centre_eV": -1.78, "lower_mark_eV": -3.5, "upper_mark_eV": -0.6}, "Mn 3d": {"electrons_per_atom": 6.0, "centre_eV": -1.37, "lower_mark_eV": -2.7, "upper_mark_eV": -0.5}, "Ga 4s": {"electrons_per_atom": 1.2, "centre_eV": -6.94, "lower_mark_eV": -9.2, "upper_mark_eV": -3.4}, "Ga 4p": {"electrons_per_atom": 2.6, "centre_eV": -2.92, "lower_mark_eV": -6.7, "upper_mark_eV": -0.7}}, "states_at_the_fermi_level_per_eV_per_atom": 0.45, "mean_states_per_eV_per_atom_in_ranges_from_the_fermi_level": {"−1.5 to 0 eV": 1.43, "−0.3 to 0 eV": 0.51, "0 to 0.3 eV": 0.51, "0 to 1.5 eV": 0.65}, "shares_at_the_fermi_level_percent": {"Ti 3d": 51, "Mn 3d": 30, "Ga 4p": 7, "the rest": 12}, "states_at_the_fermi_level_per_eV_per_atom_of_its_element": {"Ti 3d": 0.46, "Mn 3d": 0.41, "Ga 4s": 0.006, "Ga 4p": 0.19}}, "ground_state": {"method": "r²SCAN", "program": "our DFT code", "energy_above_hull_meV_per_atom": 17, "magnetic_order": "none"}, "notes_on_the_results": {"notes": ["Within 1.5 eV of the Fermi level the density of states, per eV and atom and averaged over about 0.1 eV, is highest (2.06) at −1.40 eV. It stays above half of that from −1.73 to −0.43 eV, which reaches beyond those 1.5 eV. Within 1.5 eV of the Fermi level it is lowest (0.093) at +0.45 eV."]}, "run_times": {"this_property": ["Our DFT code, r²SCAN single point with density of states (6 atoms, 576 k-points, 3,872-point k-mesh for the density of states): 35 s on 4 vCPUs (AMD EPYC)."]}}